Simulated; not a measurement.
{"formula": "Sc4NiCu2Ag", "space_group": "R-3m", "property": "electric field gradients and quadrupole couplings", "method": {"name": "r²SCAN", "program": "our DFT code", "known_error": "In our tests on 74 crystals, 83 quadrupole couplings of various elements lay typically 10% from the measured ones, and within 25% four times in five, though small ones can be far off."}, "notes": ["The gradients are for atoms at rest. Vzz is the tensor's principal value of largest size. A coupling is the size of eQVzz/h, for the isotope's tabulated quadrupole moment Q (Stone, IAEA, INDC(NDS)-0833, 2021). A site's number counts its element's sites in the structure's order.", "The gradient at Ni is less sure than the known error says. In our repeats of gradients over 0.3 × 10²¹ V/m² that passed our other checks, our DFT code's and VASP's sizes differed by over a quarter at 17 of 48 sites of Ni and 12 of 44 of Ir, against 4% of all others."], "caution": "Some of these results are doubtful; see the notes after them.", "values": {"sites": {"Sc1": {"Vzz_1e21_V_per_m2": -0.38, "asymmetry": 0.0, "isotope": "45Sc", "quadrupole_coupling_size_MHz": 2.03, "highest_NQR_line_MHz": 0.435}, "Sc2": {"Vzz_1e21_V_per_m2": 0.26, "asymmetry": 0.0, "isotope": "45Sc", "quadrupole_coupling_size_MHz": 1.41, "highest_NQR_line_MHz": 0.302}, "Ni": {"Vzz_1e21_V_per_m2": 1.85, "asymmetry": 0.0, "isotope": "61Ni", "quadrupole_coupling_size_MHz": 7.27, "highest_NQR_line_MHz": 3.63}, "Cu": {"Vzz_1e21_V_per_m2": -0.17, "asymmetry": 0.0, "Vzz_axis": "along c (towards a neighbouring Sc)", "isotope": "63Cu", "quadrupole_coupling_size_MHz": 0.897, "highest_NQR_line_MHz": 0.448}, "Ag": {"Vzz_1e21_V_per_m2": -2.31, "asymmetry": 0.0}}}, "structure": {"cell": {"a": 4.614, "c": 22.567}, "sites": [["Sc", "6c", 0, 0, 0.1187], ["Sc", "6c", 0, 0, 0.3698], ["Ni", "3a", 0, 0, 0], ["Cu", "6c", 0, 0, 0.2476], ["Ag", "3b", 0, 0, 0.5]], "relaxed_in": "r²SCAN", "starting_structure": "a calculated one from the Alexandria database"}, "ground_state": {"method": "r²SCAN", "program": "our DFT code", "energy_above_hull_meV_per_atom": 13, "magnetic_order": "none"}, "notes_on_the_results": {"notes": ["By Löwdin's projections, Cu's d orbitals hold 9.70 electrons, and dxy + dx²−y² − (dxz + dyz)/2 − dz² is 0.00, with z along the axis of Vzz. These counts move charge from anions to cations, so they compare only between sites with like neighbours, and to about 0.03 electron. A positive imbalance makes Vzz more positive, but uneven p orbitals, which aren't counted, often outweigh it.", "At Sc1, Sc2, Ni and Ag, a coarser mesh of k-points may change the gradient by up to a quarter, or by 0.04 × 10²¹ V/m² where it is small."]}, "run_times": {"this_property": ["Our DFT code, r²SCAN single point with electric field gradients (8 atoms, 2,916 k-points): 17 s on 16 vCPUs (AMD EPYC).", "Our DFT code, r²SCAN single point with electric field gradients (8 atoms, 1,372 k-points): 31 s on 4 vCPUs (AMD EPYC).", "Our DFT code, r²SCAN single point (8 atoms, 864 k-points): 32 s on 4 vCPUs (AMD EPYC).", "Together these used 8.7 vCPU-minutes."]}}